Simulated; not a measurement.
{"formula": "La2Al4O9", "space_group": "Pbam", "property": "Seebeck coefficient against doping and temperature", "of": {"carriers": "holes"}, "method": {"name": "Boltzmann equation at a constant relaxation time, on HSE06's bands with spin–orbit coupling, as our own script fitted them to its levels and r²SCAN's", "program": "The DFT code and BoltzTraP2 26.3.1", "known_error": "In our only tests with gaps over 1 eV in r²SCAN, on three oxides and TiCoSb, whose gaps reach 2.2 eV, it fell short of all 14 measured coefficients, typically by a third. Our checks add no k-points between the lines that a note describes, so a value can occasionally be off by several times what they show, above all where many bands cross near an edge, as in a supercell."}, "notes": ["Each mass is that of one parabolic band with as many holes and the same conductivity or Seebeck coefficient.", "The values without an axis are for grains of all orientations side by side.", "While one sign of carrier conducts, the coefficient depends on how the relaxation time changes with energy, and not on its length. The second set of values has scattering in proportion to the density of states, which in doped crystals missed measurements by more, nearly always falling short, and sometimes had the wrong sign.", "Doping only moves the Fermi level in the static crystal's bands, which is crude at 10²¹ per cm³. Phonon drag and polarons are left out, and whether the crystal can be so doped or so heated isn't calculated.", "The remaining notes are on the crystal's structure and ground state.", "The gap in r²SCAN is typically 20 to 30% too narrow, by our tests."], "caution": "Some of these results are doubtful; see the notes after them.", "structure": {"cell": {"a": 7.639, "b": 8.395, "c": 5.666}, "sites": [["La", "4g", 0.1489, 0.325, 0], ["Al", "4e", 0, 0, 0.2588], ["Al", "4h", 0.1425, 0.6612, 0.5], ["O", "2d", 0, 0.5, 0.5], ["O", "4g", 0.1533, 0.0514, 0], ["O", "4h", 0.1479, 0.0727, 0.5], ["O", "8i", 0.103, 0.782, 0.2499]], "relaxed_in": "r²SCAN", "starting_structure": "a calculated one from the Materials Project"}, "values": {"net_doping_per_cm3": [1e+18, 1e+19, 1e+20, 1e+21], "seebeck_coefficient_microvolt_per_K": {"300 K": [760, 562, 364, 174], "600 K": [817, 619, 420, 222], "900 K": [849, 651, 452, 254]}, "seebeck_coefficient_with_scattering_by_density_of_states_microvolt_per_K": {"300 K": [694, 495, 300, 127], "600 K": [818, 620, 423, 236], "900 K": [869, 671, 473, 278]}, "seebeck_coefficient_by_axis_microvolt_per_K": {"a": {"300 K": [762, 564, 367, 175], "600 K": [819, 620, 422, 223], "900 K": [850, 651, 453, 254]}, "b": {"300 K": [741, 543, 346, 156], "600 K": [810, 612, 414, 218], "900 K": [855, 657, 459, 263]}, "c": {"300 K": [776, 578, 380, 189], "600 K": [819, 621, 422, 222], "900 K": [841, 643, 444, 244]}}, "conductivity_over_relaxation_time_1e18_per_ohm_m_s": {"300 K": [0.0054, 0.054, 0.53, 4.6], "600 K": [0.0033, 0.033, 0.32, 3.0], "900 K": [0.0026, 0.026, 0.26, 2.4]}, "conductivity_over_relaxation_time_by_axis_1e18_per_ohm_m_s": {"a": {"300 K": [0.0095, 0.094, 0.93, 8.1], "600 K": [0.0058, 0.058, 0.57, 5.3], "900 K": [0.0046, 0.046, 0.46, 4.3]}, "b": {"300 K": [0.0038, 0.038, 0.37, 3.0], "600 K": [0.002, 0.02, 0.2, 1.8], "900 K": [0.0016, 0.016, 0.16, 1.5]}, "c": {"300 K": [0.0031, 0.031, 0.3, 2.7], "600 K": [0.002, 0.02, 0.2, 1.9], "900 K": [0.0016, 0.016, 0.16, 1.5]}}, "fermi_level_below_the_valence_band_top_eV": {"300 K": [-0.17, -0.11, -0.05, 0.01], "600 K": [-0.4, -0.29, -0.17, -0.04], "900 K": [-0.64, -0.46, -0.29, -0.1]}, "conductivity_mass_in_electron_masses": {"300 K": [5.2, 5.2, 5.3, 6.2], "600 K": [8.6, 8.6, 8.7, 9.4], "900 K": [11, 11, 11, 12]}, "seebeck_mass_in_electron_masses": {"300 K": [7.9, 7.9, 7.9, 7.6], "600 K": [6.1, 6.1, 6.1, 5.8], "900 K": [5.2, 5.2, 5.2, 5.0]}, "highest_power_factor_over_relaxation_time_1e10_W_per_m_K2_s": {"300 K": 14, "600 K": 15, "900 K": 16}, "doping_at_that_power_factor_per_cm3": {"300 K": 9e+20, "600 K": 1e+21, "900 K": 1e+21}, "seebeck_coefficient_at_that_power_factor_microvolt_per_K": {"300 K": 186, "600 K": 222, "900 K": 254}, "gap_of_these_bands_eV": 5.29}, "ground_state": {"method": "r²SCAN", "program": "dft", "energy_above_hull_meV_per_atom": 115, "magnetic_order": "none"}, "notes_on_the_results": {"notes": ["The holes are so heavy that they may hop rather than move in bands, which the calculation assumes.", "The bands are r²SCAN's, corrected by a fit to HSE06's own levels at 48 k-points. Near the edges the fit misses a point that is left out of it by about 9 meV, on average.", "The bands have a gap of 5.29 eV, against a gap of 4.32 eV in r²SCAN with spin–orbit coupling. HSE06 places f bands only roughly, so these results would be unreliable if the narrow f bands of La lay near a band edge, which this calculation doesn't tell.", "Within 0.3 eV of their top, the valence bands have maxima at a point near k = (0.38, 0.33, 0.01) (4 valleys), at a point near k = (0.5, 0.29, 0) (2 valleys, 0.02 eV lower), at a point near k = (0.33, 0.5, 0) (2 valleys, 0.02 eV lower), at the zone-boundary point k = (0, 0, 0.5) (one valley, 0.08 eV lower) and further off at other points. Here k is in the reciprocal axes of the conventional cell. Valleys with a barrier of under 15 meV between them count as one. Where two bands cross, the interpolation can make the crossing look like a valley.", "The sums count the calculated bands' states within 1.2 eV of the band edges, with BoltzTraP2's limit on the Fermi function's argument (fd._FD_XMAX) set to 60. For the second set, our script finds the mean squared velocity at each energy in bins of 0.005 meV, on up to eight randomly shifted k-meshes.", "BoltzTraP2 interpolated the bands from 348 k-points that symmetry leaves distinct, and misses further points near the edges by about 1 meV. The crystal's lattice planes lie up to 8.4 Å apart, so each k-point near a band edge was put on a line of 12 across the zone, at right angles to those planes. As a check, the sums were repeated with lines of half as many, and with a Fourier series that is smoother from one line to the next, each time with other random shifts. That changes the given tables of Seebeck coefficients and conductivities by 4% or less, with a coefficient's size taken as at least 86 μV/K and at most 500.", "The highest power factor is sought among the dopings of 10¹⁷ to 10²¹ per cm³ that give the coefficient the carriers' own sign, and leave the Fermi level within 0.5 eV of the gap. At 600 and 900 K it is still rising at one of those limits."]}, "run_times": {"this_property": ["r²SCAN+SOC single point with band energies, 6 runs (30 atoms, 24 k-points): from 11 s (bands at 6 k-points) to 51 s (bands at 30 k-points) on 16 vCPUs, summing to 2.5 min.", "Gaussian-process model of a hybrid's correction to the bands, 4 runs: 1 to 3 s each on 4 vCPUs (AMD EPYC), summing to 9 s.", "HSE06+SOC single point with band energies, 4 runs (30 atoms, 12 k-points, light settings): from 2.2 min (bands at 9 k-points) to 2.9 min (bands at 12 k-points) on 32 vCPUs (Intel Xeon), summing to 10 min.", "r²SCAN+SOC single point with band energies, 4 runs (30 atoms, 24 k-points): from 2.1 min (bands at 63 k-points) to 4.7 min (bands at 64 k-points) on 16 vCPUs (Intel Xeon), summing to 12 min.", "BoltzTraP2, band interpolation and Boltzmann transport, 3 runs (30 atoms, 21 bands): from 33 s (348 irreducible k-points) to 38 s (195 irreducible k-points) on 4 vCPUs (AMD EPYC), summing to 1.8 min.", "BoltzTraP2, band interpolation and search for valleys (30 atoms, 21 bands, 100 irreducible k-points): 3 s on 4 vCPUs (AMD EPYC).", "Together these used 9.5 vCPU-hours."]}}